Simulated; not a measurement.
{"reaction": "[Fe(C₂H₃N₃)(H₂O)₅]²⁺ + C₂H₃N₃ ⇌ [Fe(C₂H₃N₃)₂(H₂O)₄]²⁺ + H₂O", "what": "Binding of C₂H₃N₃, to give Fe(II) with 2 × 1,2,4-triazole, at a net charge of +2", "ligand": {"name": "1,2,4-triazole", "as_a_neutral_molecule": "C₂H₃N₃", "SMILES_without_its_movable_protons,_and_with_its_donors_numbered": "c1[n:3]c[n-:1][n:2]1"}, "about": "An equilibrium in water at 25 °C and infinite dilution, of the sort that decides what wet etches, cleans and polishes dissolve and keep in solution. A complex here has one central atom, and is given in its lowest form found, with whatever number of bound waters that has. Ions and ligands are crossed to fill series, so many of these species would really precipitate, polymerise or react further, or form too slowly to be seen, and none of that is considered.", "series": ["Binding of C₂H₃N₃, to give M(II) with 2 × 1,2,4-triazole, at a net charge of +2", "Binding of L, with a charge of 0, to give Fe(II) with 2 × L, at a net charge of +2", "Binding of C₂H₃N₃, to give Fe(II) with n × 1,2,4-triazole, at a net charge of +2"], "method": {"solvent": "There are two models of the water, both inside a continuum. The fuller one gives each solute 12 explicit outer waters, beyond any that are bound to its centre. The other has no outer waters. The continuum has no hydrogen bonds, and hydrates small or highly charged ions too weakly, so without outer waters a reaction that neutralises charge is often too favourable by many powers of ten.", "structures": "The learned potential OrbMol-v2, with a cheap continuum and corrections from DFT, searched the number of bound waters, the donors, the protons' places, the shape and the conformation. The lowest forms were then relaxed in B3LYP-D4 by PySCF, in C-PCM water with SMD's radii, with def2-SVP on H to F, def2-TZVP on heavier atoms (less the main groups' f functions), and diffuse functions on N, chalcogens and halogens. They were ranked by their free energy in ωB97M-V, the main method, less 8 kJ/mol for each bound water, which is our estimate of its gain from outer waters. The lowest was given outer waters, as were any close second and any likely form with one or two more bound waters, which may last only among outer ones. The lowest of those was then taken, by that method and the potential's vibrations, or by DFT's own where those were in doubt. It's used in every method. The model with no outer waters uses the form from which that cluster was begun, which needn't be its own lowest. Except under its clusters, a species is described below as it is with no outer waters.", "outer_waters": "The learned potential searched about 250 arrangements of the outer waters on that form, and B3LYP-D4 relaxed the whole of the likeliest cluster in which the solute keeps its protons and ligands. Its vibrations are from one-sided differences of DFT's forces, less the potential's estimate of their anharmonic error. A solute X has the chemical potential of X(H₂O)₁₂, less that of (H₂O)₁₂ at a twelfth of the liquid's concentration. One minimum so stands for the liquid's many arrangements. Bound waters may come off as it relaxes, which leaves more than 12 outer ones, and those further ones are subtracted at water's own chemical potential. The solute's conformation isn't searched again among the waters, so it may keep an inner hydrogen bond that they would really open. A free ligand, or an ion with only water's ligands, usually has the mean of two or three independent searches. Any CCSD(T) value with outer waters is ωB97M-V's, plus what CCSD(T) changes in the reaction without them, in which each proton is for this counted as H₃O⁺ less H₂O. There is none if a species has another form among the waters.", "free_energies": "All methods share the terms for nuclear motion: a rigid rotor with B3LYP-D4's unscaled harmonic vibrations, from differences of its forces, with Grimme's free-rotor entropy for modes under about 100 cm⁻¹. Small imaginary wavenumbers, which waters' nearly free turns often give, count as real. The terms include the spin's multiplicity and the symmetry number, which for a complex and its clusters is that of its donors on the nearest ideal polyhedron, halved if it's chiral and its ligand isn't. A linear complex has the whole molecule's, if that is larger. Other forms, conformers and orbital degeneracy aren't counted. Solutes are at 1 mol/L, and water is the pure liquid.", "energies": "Final energies are single points by PySCF, in the def2-TZVPD basis with density fitting, in SMD's continuum of water at 25 °C, with SMD18's radii for Br and I and at least 2 Å for each metal. Elements past Kr have def2's scalar-relativistic core potentials, and there is no other relativity, no spin–orbit coupling and no counterpoise correction. The second continuum is C-PCM, with 1.2 times the van der Waals radii (1.32 Å for H, and at least 2.4 Å for metals) and no surface tensions. The values in a vacuum are on the same structures. There most ions with two or more negative charges don't bind their last electrons, which only the basis holds in. Open shells are unrestricted. Several fillings of the centre's open shell were tried where its levels lie close.", "water": "With outer waters, a water molecule's chemical potential is the step from (H₂O)₁₂ to (H₂O)₁₃, by the means of about 16 searches of each. Without them, it's that of one molecule in the continuum, at 55.34 mol/L.", "properties": "Charges, spins and Wiberg's bond orders are of ωB97M-V's orbitals in SMD, in intrinsic atomic orbitals that are built on the free atoms' Hartree–Fock orbitals. The frontier levels are that calculation's too, where the lowest empty one is often a diffuse state, and the dipole is about the centre of mass.", "tests": "Of 464 species that were searched again with twice the starts, 13 came out over 14 kJ/mol lower with outer waters, which is 2.5 powers of ten in a constant, and 13 as much higher. The largest fall was 25 kJ/mol. Of 925 searches of outer waters on ions that had several, 1 ended over 25 kJ/mol above their middle one, or the lower of two. Such a stray is left out, but wouldn't be noticed in a complex with a ligand, which nearly always has only one. In 189 reactions with no outer waters, ωB97M-V/def2-QZVPPD was 2.9 kJ/mol from the main method on average (4.2% of their free energies' mean size). In 189 reactions with no outer waters, ωB97M-V by Psi4 was 0.9 kJ/mol from the main method on average (1.3% of their free energies' mean size).", "runs": "The runs below include those on rival forms, whose warnings needn't apply to the forms that are used."}, "results": [{"model": "with 12 outer waters", "equation": "[Fe(C₂H₃N₃)(H₂O)₅]²⁺ + C₂H₃N₃ ⇌ [Fe(C₂H₃N₃)₂(H₂O)₄]²⁺ + H₂O", "known_error": "Against 553 binding constants that were measured, or follow from measured constants, ωB97M-V's values with 12 outer waters were 2.5 powers of ten off on average (50% of their mean size), with a mean error of +1.8. The other methods' average misses were: PBE0-D3(BJ) 3.3, r²SCAN-D4 2.9, CCSD(T) 2.5 (on 131). Between like-charged cases that differ only in the ion or the ligand, the 2741 changes were off by 67% of their measured mean size, and 92% of the 1754 of a power of ten or more had the right sign. Within one oxidation state, the 2708 changes were off by 67% of their measured mean size, and 92% of the 1736 of a power of ten or more had the right sign. The check of ωB97M-V, whose marks were 2 powers of ten, 50% and 85%, was missed. For the 270 with a ligand that we class, like this one, as binding by one donor, the mean error was +0.3, with a standard deviation of 1.9. For the 78 with this case's charges, the mean error was +2.4, with a standard deviation of 1.8. For the 8 with this ion, the mean error was +4.6, with a standard deviation of 3.8. Too few have this ligand to give an error for those.", "scatter": "Independent searches of one solute's outer waters scatter by about 6 kJ/mol, which here is a standard deviation of about 1.5 in the value.", "log₁₀ K of binding": {"ωB97M-V": -0.8, "PBE0-D3(BJ)": -0.5, "r²SCAN-D4": -0.2}, "agreement": "The 3 methods agree in sign, and span 0.6. They share the structures and the model of the water, whose errors aren't in that spread."}, {"model": "with no outer waters", "equation": "[Fe(C₂H₃N₃)(H₂O)₅]²⁺ + C₂H₃N₃ ⇌ [Fe(C₂H₃N₃)₂(H₂O)₄]²⁺ + H₂O", "known_error": "Against 553 binding constants that were measured, or follow from measured constants, ωB97M-V's values with no outer waters were 9.3 powers of ten off on average (185% of their mean size), with a mean error of +9.3. The other methods' average misses were: PBE0-D3(BJ) 10.0, r²SCAN-D4 10.1, LC-ωPBE-D3(BJ) 10.4, CCSD(T) 9.1 (on 188). Between like-charged cases that differ only in the ion or the ligand, the 2741 changes were off by 121% of their measured mean size, and 93% of the 1754 of a power of ten or more had the right sign. Within one oxidation state, the 2708 changes were off by 120% of their measured mean size, and 93% of the 1736 of a power of ten or more had the right sign. The check of ωB97M-V, whose marks were 2 powers of ten, 50% and 85%, was missed. For the 270 with a ligand that we class, like this one, as binding by one donor, the mean error was +6.9, with a standard deviation of 5.1. For the 78 with this case's charges, the mean error was +4.3, with a standard deviation of 3.5. For the 8 with this ion, the mean error was +8.9, with a standard deviation of 8.7. Too few have this ligand to give an error for those.", "log₁₀ K of binding": {"ωB97M-V": -2.5, "PBE0-D3(BJ)": -1.8, "r²SCAN-D4": -2.0, "LC-ωPBE-D3(BJ)": -1.7}, "agreement": "The 4 methods agree in sign, and span 0.8, or 32% of ωB97M-V's value. They share the structures and the model of the water, whose errors aren't in that spread.", "in_another_continuum": {"ωB97M-V in C-PCM": 0.7}}], "free_energy's_parts_kJ_per_mol": {"ωB97M-V energy in a vacuum": -167.6, "ωB97M-V SMD solvation": 150.0, "B3LYP-D4 nuclear motion, with spin and symmetry": 31.9, "total with no outer waters": 14.3, "ωB97M-V change to the model with outer waters": -9.8, "total with 12 outer waters": 4.5}, "species": [{"species": "[Fe(C₂H₃N₃)(H₂O)₅]²⁺", "spin": "quintet", "spins_tried": ["quintet"], "ωB97M-V_⟨S²⟩": 6.006, "coordination_number": 6, "shape": "octahedral", "opposite_each_other": ["H₂O and H₂O", "H₂O and H₂O", "H₂O and ring N (like atom 3) of C₂H₃N₃"], "bonds_to_the_centre": [{"donor": "ring N (like atom 3) of C₂H₃N₃", "B3LYP-D4_lengths_Å": [2.132], "ωB97M-V_bond_orders": [0.22]}, {"donor": "H₂O", "B3LYP-D4_lengths_Å": [2.161, 2.166, 2.17, 2.175, 2.186], "ωB97M-V_bond_orders": [0.15, 0.15, 0.16, 0.15, 0.15]}], "ωB97M-V_charges_e": {"Fe": 1.43, "C₂H₃N₃": 0.13, "H₂O, on average": 0.09}, "ωB97M-V_spin_on_the_centre": 3.79, "the_ligands'_movable_protons_are_on": {"ring N (like atom 1)": 1}, "most_positive_proton": {"on": "O", "ωB97M-V_charge_e": 0.434, "B3LYP-D4_bond_length_Å": 0.971}, "ωB97M-V_levels_eV": {"highest filled": -8.906, "lowest empty": 0.379}, "ωB97M-V_dipole_D": 10.63, "ωB97M-V_SMD_solvation_energy_kJ_per_mol": -863.2, "B3LYP-D4_zero_point_energy_kJ_per_mol": 478.5, "symmetry_number": 4, "searched": {"relaxations by the learned potential": 528, "constitutions ranked by DFT": 54, "forms that DFT began to relax": 11}, "other_forms": [{"form": "[Fe(C₂H₃N₃)(H₂O)₅]²⁺", "spin": "quintet", "shape": "octahedral", "donors": {"ring N (like atom 1) of C₂H₃N₃": 1, "H₂O": 5}, "the_ligands'_movable_protons_are_on": {"ring N (like atom 3)": 1}, "free_energy_above_it_with_no_outer_waters_kJ_per_mol": {"ωB97M-V": 9.2, "PBE0-D3(BJ)": 8.0, "r²SCAN-D4": 7.3, "LC-ωPBE-D3(BJ)": 9.5}}, {"form": "[Fe(C₂H₃N₃)(H₂O)₄]²⁺", "spin": "quintet", "shape": "trigonal bipyramidal", "donors": {"ring N (like atom 1) of C₂H₃N₃": 1, "H₂O": 4}, "the_ligands'_movable_protons_are_on": {"ring N (like atom 3)": 1}, "free_energy_above_it_with_no_outer_waters_kJ_per_mol": {"ωB97M-V": 24.4, "PBE0-D3(BJ)": 19.2, "r²SCAN-D4": 22.9, "LC-ωPBE-D3(BJ)": 18.9}}], "forms_compared_with_outer_waters": {"about": "Each is from its own search, and as DFT left it. Their free energies are by ωB97M-V and the learned potential's vibrations, and are unsure by about 10 kJ/mol. ", "forms": [{"form": "[Fe(C₂H₃N₃)(H₂O)₅]²⁺", "spin": "quintet", "shape": "octahedral", "donors": {"ring N (like atom 3) of C₂H₃N₃": 1, "H₂O": 5}, "the_ligands'_movable_protons_are_on": {"ring N (like atom 1)": 1}, "free_energy_kJ_per_mol": 0}, {"form": "[Fe(C₂H₃N₃)(H₂O)₅]²⁺", "spin": "quintet", "shape": "octahedral", "donors": {"ring N (like atom 1) of C₂H₃N₃": 1, "H₂O": 5}, "the_ligands'_movable_protons_are_on": {"ring N (like atom 3)": 1}, "free_energy_kJ_per_mol": 11}]}, "its_clusters_with_outer_waters": [{"hydrogen_bonds_given_to_the_outer_waters": 10, "hydrogen_bonds_taken_from_them": 2, "ωB97M-V_charge_on_them_e": 0.56, "B3LYP-D4_bonds_to_the_centre_Å": {"ring N (like atom 3) of C₂H₃N₃": [2.159], "H₂O": [2.153, 2.159, 2.161, 2.186, 2.243]}, "ωB97M-V_chemical_potential_less_that_with_no_outer_waters_kJ_per_mol": -18.7}]}, {"species": "C₂H₃N₃", "spin": "singlet", "the_ligands'_movable_protons_are_on": {"ring N (like atom 1)": 1}, "most_positive_proton": {"on": "N", "ωB97M-V_charge_e": 0.378, "B3LYP-D4_bond_length_Å": 1.02}, "ωB97M-V_most_negative_donor's_charge_e": -0.51, "ωB97M-V_levels_eV": {"highest filled": -10.079, "lowest empty": 1.347}, "ωB97M-V_dipole_D": 4.02, "ωB97M-V_SMD_solvation_energy_kJ_per_mol": -46.5, "B3LYP-D4_zero_point_energy_kJ_per_mol": 157.5, "symmetry_number": 1, "searched": {"relaxations by the learned potential": 132, "constitutions ranked by DFT": 2, "forms that DFT began to relax": 2}, "its_clusters_with_outer_waters": [{"hydrogen_bonds_given_to_the_outer_waters": 1, "hydrogen_bonds_taken_from_them": 3, "ωB97M-V_charge_on_them_e": -0.1, "ωB97M-V_chemical_potential_less_that_with_no_outer_waters_kJ_per_mol": 20.5}, {"hydrogen_bonds_given_to_the_outer_waters": 1, "hydrogen_bonds_taken_from_them": 3, "ωB97M-V_charge_on_them_e": -0.1, "ωB97M-V_chemical_potential_less_that_with_no_outer_waters_kJ_per_mol": 21.4}, {"hydrogen_bonds_given_to_the_outer_waters": 1, "hydrogen_bonds_taken_from_them": 2, "ωB97M-V_charge_on_them_e": -0.1, "ωB97M-V_chemical_potential_less_that_with_no_outer_waters_kJ_per_mol": 20.8}]}, {"species": "[Fe(C₂H₃N₃)₂(H₂O)₄]²⁺", "spin": "quintet", "spins_tried": ["quintet"], "ωB97M-V_⟨S²⟩": 6.006, "coordination_number": 6, "shape": "octahedral", "opposite_each_other": ["H₂O and H₂O", "H₂O and ring N (like atom 1) of C₂H₃N₃", "H₂O and ring N (like atom 1) of C₂H₃N₃"], "bonds_to_the_centre": [{"donor": "ring N (like atom 1) of C₂H₃N₃", "B3LYP-D4_lengths_Å": [2.147, 2.152], "ωB97M-V_bond_orders": [0.2, 0.2]}, {"donor": "H₂O", "B3LYP-D4_lengths_Å": [2.172, 2.18, 2.189, 2.206], "ωB97M-V_bond_orders": [0.15, 0.15, 0.15, 0.14]}], "ωB97M-V_charges_e": {"Fe": 1.41, "C₂H₃N₃, on average": 0.17, "H₂O, on average": 0.06}, "ωB97M-V_spin_on_the_centre": 3.78, "the_ligands'_movable_protons_are_on": {"ring N (like atom 3)": 2}, "most_positive_proton": {"on": "O", "ωB97M-V_charge_e": 0.434, "B3LYP-D4_bond_length_Å": 0.971}, "ωB97M-V_levels_eV": {"highest filled": -8.789, "lowest empty": 0.515}, "ωB97M-V_dipole_D": 2.53, "ωB97M-V_SMD_solvation_energy_kJ_per_mol": -728.9, "B3LYP-D4_zero_point_energy_kJ_per_mol": 581.8, "symmetry_number": 2, "searched": {"relaxations by the learned potential": 264, "constitutions ranked by DFT": 28, "forms that DFT began to relax": 9}, "other_forms": [{"form": "[Fe(C₂H₃N₃)₂(H₂O)₃]²⁺", "spin": "quintet", "shape": "trigonal bipyramidal", "donors": {"ring N (like atom 1) of C₂H₃N₃": 1, "ring N (like atom 3) of C₂H₃N₃": 1, "H₂O": 3}, "the_ligands'_movable_protons_are_on": {"ring N (like atom 3)": 1, "ring N (like atom 1)": 1}, "free_energy_above_it_with_no_outer_waters_kJ_per_mol": {"ωB97M-V": 4.6, "PBE0-D3(BJ)": 0.9, "r²SCAN-D4": 5.3, "LC-ωPBE-D3(BJ)": -1.6}}], "B3LYP-D4_harmonic_wavenumbers_cm⁻¹": "25 38 42 58 65 82 100 104 115 120 124 153 155 166 170 179 194 204 214 264 280 283 311 339 347 366 380 488 500 524 541 629 632 692 700 702 710 750 759 879 882 903 906 979 980 988 989 1068 1070 1121 1125 1146 1147 1227 1229 1344 1344 1438 1441 1542 1545 1566 1567 1578 1580 1582 1583 3284 3286 3292 3293 3461 3480 3576 3582 3750 3754 3802 3803 3825 3828", "B3LYP-D4_atoms_Å": "Fe 0.000 0.000 0.000; C 1.726 -1.266 3.596; N 1.127 -2.460 3.336; C 0.514 -2.323 2.137; N 0.730 -1.105 1.689; N 1.497 -0.434 2.609; H 2.304 -1.057 4.494; H -0.061 -3.100 1.638; C -3.831 0.252 1.688; N -3.344 1.343 2.340; C -2.075 1.511 1.905; N -1.802 0.568 1.029; N -2.910 -0.230 0.889; H -4.836 -0.142 1.824; H -1.401 2.299 2.235; O 1.133 1.664 0.859; O -0.462 1.203 -1.748; O 1.695 -0.773 -1.132; O -1.255 -1.639 -0.779; H 1.136 -3.293 3.926; H -3.839 1.922 3.020; H 1.537 1.248 1.655; H 1.868 2.020 0.335; H -0.491 2.166 -1.621; H -1.275 0.983 -2.232; H 1.861 -0.322 -1.976; H 2.553 -0.791 -0.676; H -2.121 -1.451 -0.348; H -1.425 -1.629 -1.734", "its_clusters_with_outer_waters": [{"hydrogen_bonds_given_to_the_outer_waters": 8, "hydrogen_bonds_taken_from_them": 4, "ωB97M-V_charge_on_them_e": 0.32, "B3LYP-D4_bonds_to_the_centre_Å": {"ring N (like atom 1) of C₂H₃N₃": [2.157, 2.177], "H₂O": [2.131, 2.165, 2.194, 2.268]}, "ωB97M-V_chemical_potential_less_that_with_no_outer_waters_kJ_per_mol": -16.6}], "the_first_cluster's_B3LYP-D4_atoms_Å": "Fe 0.000 0.000 0.000; C 1.374 -1.660 3.616; N 0.739 -2.788 3.202; C 0.172 -2.476 2.016; N 0.448 -1.223 1.719; N 1.211 -0.702 2.733; H 1.931 -1.581 4.548; H -0.415 -3.160 1.407; C -3.626 1.855 1.280; N -2.959 1.922 2.463; C -1.751 1.354 2.248; N -1.682 0.961 0.994; N -2.867 1.275 0.381; H -4.635 2.229 1.124; H -0.972 1.248 2.999; O 1.284 1.518 1.092; O -0.291 1.154 -1.844; O 1.759 -0.775 -0.919; O -1.338 -1.479 -0.843; H 0.697 -3.706 3.698; H -3.300 2.318 3.339; H 1.456 1.000 1.911; H 2.184 1.676 0.689; H -0.108 2.126 -1.801; H -1.215 1.035 -2.167; H 1.983 -0.332 -1.777; H 2.584 -0.760 -0.363; H -1.927 -1.130 -1.537; H -1.046 -2.386 -1.120; O 3.727 1.903 0.052; H 4.022 0.973 0.008; H 3.566 2.192 -0.876; O 0.654 -5.209 4.568; H -0.246 -5.535 4.732; H 1.097 -5.939 4.105; O 2.367 -2.057 -4.468; H 3.250 -2.090 -4.866; H 2.267 -1.132 -4.146; O 4.666 -3.201 -0.882; H 3.785 -3.360 -1.300; H 4.848 -3.994 -0.356; O 2.120 -3.284 -1.997; H 1.927 -2.438 -1.527; H 2.239 -2.982 -2.930; O 0.103 3.965 0.992; H 0.655 4.613 1.454; H 0.528 3.088 1.167; O 4.072 -0.896 0.442; H 3.939 -1.068 1.387; H 4.374 -1.755 0.047; O 2.964 2.843 -2.438; H 3.487 3.510 -2.907; H 2.111 3.282 -2.198; O 0.478 3.744 -1.670; H 0.341 3.957 -0.708; H 0.005 4.426 -2.170; O -0.497 -3.965 -1.503; H 0.448 -3.835 -1.761; H -0.932 -4.315 -2.295; O 1.921 0.451 -3.339; H 2.428 1.280 -3.179; H 1.009 0.683 -3.054; O -2.879 0.443 -2.237; H -3.574 0.773 -2.824; H -3.070 0.801 -1.328"}], "run_times": ["a search by a learned potential (OrbMol-v2, with a cheap continuum), with single points by B3LYP-D4 in C-PCM water in PySCF, 3 runs (3 to 27 atoms): 18 to 1,010 s each on 8 vCPUs (AMD EPYC).", "relaxation of the likeliest forms by B3LYP-D4 in C-PCM water, in PySCF, 4 runs (24 to 29 atoms): 324 to 2,893 s each on 16 vCPUs (AMD EPYC, Intel Xeon).", "a search by a learned potential (OrbMol-v2, with a cheap continuum), with single points and forces by B3LYP-D4 in C-PCM water in PySCF, 2 runs (27 atoms): 1,139 to 1,146 s each on 8 vCPUs (AMD EPYC).", "relaxation of the likeliest forms by B3LYP-D4 in C-PCM water, in PySCF, 2 runs (3 to 8 atoms): 17 to 44 s each on 4 vCPUs (AMD EPYC).", "vibrations by B3LYP-D4 in C-PCM water, in PySCF, 2 runs (3 to 8 atoms): 5 to 62 s each on 4 vCPUs (AMD EPYC).", "def2-TZVPD single points in PySCF, in four functionals in SMD water, and in ωB97M-V also in C-PCM and a vacuum, 6 runs (3 to 24 atoms): 11 to 1,187 s each on 4 vCPUs (AMD EPYC, Intel Xeon).", "vibrations by B3LYP-D4 in C-PCM water, in PySCF, 4 runs (21 to 26 atoms): 744 to 1,368 s each on 16 vCPUs (AMD EPYC).", "a search of outer waters by a learned potential (OrbMol-v2, with a cheap continuum), 6 runs (44 to 65 atoms): 694 to 1,461 s each on 32 vCPUs (AMD EPYC, Intel Xeon).", "relaxation with outer waters by B3LYP-D4 in C-PCM water, in PySCF, 3 runs (60 to 65 atoms): 1,970 to 8,045 s each on 32 vCPUs (AMD EPYC, Intel Xeon).", "def2-TZVPD single points in PySCF, in three functionals in SMD water, 3 runs (60 to 65 atoms): 1,143 to 1,835 s each on 32 vCPUs (AMD EPYC, Intel Xeon).", "vibrations with outer waters by B3LYP-D4 in C-PCM water, in PySCF, 13 runs (44 to 65 atoms): 1,163 to 3,869 s each on 32 vCPUs (AMD EPYC, Intel Xeon).", "relaxation with outer waters by B3LYP-D4 in C-PCM water, in PySCF, 3 runs (44 atoms): 395 to 571 s each on 16 vCPUs (AMD EPYC).", "def2-TZVPD single points in PySCF, in three functionals in SMD water, 3 runs (44 atoms): 509 to 604 s each on 16 vCPUs (AMD EPYC).", "a search by a learned potential (OrbMol-v2, with a cheap continuum), with single points and forces by B3LYP-D4 in C-PCM water in PySCF (29 atoms): 1,923 s on 16 vCPUs (AMD EPYC).", "def2-TZVPD single points in PySCF, in four functionals in SMD water, and in ωB97M-V also in C-PCM and a vacuum, 4 runs (26 to 29 atoms): 749 to 1,261 s each on 8 vCPUs (AMD EPYC).", "vibrations by B3LYP-D4 in C-PCM water, in PySCF (29 atoms): 1,185 s on 32 vCPUs (AMD EPYC)."]}